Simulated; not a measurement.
{"formula": "RuB2", "space_group": "Pmmn", "property": "dilute substitutional solute", "of": {"solute": "O", "on_the_site_of": "B"}, "method": {"name": "r²SCAN supercell, relaxed in a fixed cell and corrected for its strain", "program": "dft", "known_error": "In pure non-magnetic metals, plain r²SCAN missed 22 measured heats of solution by 0.13 eV on average and up to 0.5, 32 changes of volume by 0.6 Å³ and up to 3.8, with transition metals' the worst, and 18 bindings with a vacancy by 0.07 eV and up to 0.2, and all three heats at saturation were 0.3 to 0.7 eV too high; no compound was checked."}, "notes": ["One atom of O took the place of one of B in a supercell of 72 atoms that repeats every 9.3 Å, and the atoms were relaxed in the fixed cell."], "caution": "The crystal's structure or ground state is in some doubt; see the notes after the results.", "values": {"replaces": "B", "heat_of_solution_from_its_element_eV": 0.71, "chemical_potential_of_the_replaced_atom_for_that_heat_from_its_element_eV": -0.09, "heat_of_solution_at_saturation_eV": 5.47, "change_of_volume_Å3_per_solute_atom": 3.6}, "structure": {"origin_choice": 2, "cell": {"a": 2.868, "b": 4.642, "c": 4.039}, "sites": [["Ru", "2a", 0.25, 0.25, 0.1534], ["B", "4e", 0.25, 0.0541, 0.6375]], "relaxed_in": "r²SCAN", "starting_structure": "a measured one from the Crystallography Open Database"}, "ground_state": {"method": "r²SCAN", "program": "dft", "energy_above_hull_meV_per_atom": 0, "magnetic_order": "none"}, "notes_on_the_results": {"notes": ["Its heat of solution on B is 0.71 eV, counted from O₂ molecules. That is for the growth of the host that favours the solute most, with a chemical potential, counted from the element at 0 K, of −0.09 eV for B, in equilibrium with solid Ru₂B₃ from the Materials Project. At saturation the heat on B is 5.47 eV, with chemical potentials, counted from the elements at 0 K, of −4.75 eV for O and −0.09 eV for B, in equilibrium with solid Ru₂B₃ from the Materials Project and solid B₆O from the Materials Project. The higher the heat at saturation, the less dissolves there. The other elements' sites weren't calculated, and may be cheaper.", "Relaxing moves the nearest atoms: 3 B by 0.08 Å outwards; 1 Ru by 0.06 Å outwards. The O ends 0.56 Å off the site, and as nearest neighbours has 1 B at 1.36 Å. By the cell's stress and the host's bulk modulus, each atom of O would swell the crystal by 3.6 Å³, or 40% of a mean atom's volume. For the fixed cell's strain, 0.01 eV has been taken off its energy there. This state has no moments, and no run started with one on the solute.", "No site between the atoms was calculated. The cell was relaxed again after the O had been pushed 0.3 Å off its place, so that no symmetry could hold it. That gained no more than 0.02 eV. A lower form may still have been missed. Zero-point motion and the entropy of vibrations are left out.", "The remaining notes are on the crystal's structure and ground state.", "Learned potentials relaxed some other structures of this formula and put them higher, and DFT didn't calculate them, so one may still be lower."]}, "run_times": {"this_property": ["Choice of a supercell: 3 s on 16 vCPUs (Intel Xeon).", "r²SCAN single point, 3 runs (6 atoms, 2,880 k-points): 16 to 18 s each on 4 vCPUs (AMD EPYC), summing to 51 s.", "r²SCAN single point, 2 runs (72 atoms): 50 s (3×3×3 k-mesh, spin-polarised) and 2.2 min (240 k-points) on 16 vCPUs (AMD EPYC).", "r²SCAN relaxation in a fixed cell, 3 runs (72 atoms, 3×3×3 k-mesh): from 34 s (5 steps) to 50 s (6 steps) on 16 vCPUs (AMD EPYC), summing to 2.2 min.", "Together these used 89 vCPU-minutes.", "Its runs, timed or not, include those on the perfect crystal, but not any shared ones behind its elements' energies and its competing phases."]}}